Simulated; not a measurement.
{"formula": "BiGaTe", "space_group": "Pm", "property": "lattice thermal conductivity", "of": {"temperature_K": 300}, "method": {"name": "the phonons' Boltzmann equation with three-phonon, four-phonon and isotope scattering, and wave-like tunnelling between branches, on forces from r²SCAN+rVV10", "program": "The DFT code, phono3py 4.13 and FourPhonon 1.3, with our own scripts for the force constants", "known_error": "In our test of r²SCAN+rVV10 near 300 K on 14 crystals of layers or chains, and none of molecules, it was typically a factor of 1.4 from the measured value, and mostly too high."}, "notes": ["The crystal is taken as perfectly ordered, and any mixing of its elements on one kind of site, as in a solid solution, would usually lower the conductivity, and greatly if their masses differ widely.", "The conductivity is a mean over directions, for the perfect lattice as it is at 0 K, whether or not that survives to this temperature.", "The force constants were fitted to the forces in 244 randomly displaced supercells, with Born charges found by perturbation theory with r²SCAN.", "Across weak bonds the value is the least sure: in three layered crystals, other random supercells moved it by 11 to 24%, and the ratio of the best direction to the worst by up to 37%.", "The strongest bonds set the cubic forces' share, which says little of a loosely held atom.", "The carriers' medians are weighted by the heat that each mode carries, and that of the free path needn't be the product of the other two. These medians follow whichever modes still carry the heat, so more scattering can raise them.", "The carriers' speed along a direction is only its part that way, and the figures that name no direction are of the mean.", "Branches are counted from the lowest at each wavevector.", "The phonons' mesh has 1,881 wavevectors, and a listed mode's share of the heat is that of all its equivalent wavevectors together. The modes nearest Γ also stand for the longer waves that the mesh misses, so their shares, and those of the lowest frequencies, depend on the mesh.", "Tunnelling between branches is in the conductivity, and is left out of the shares of the heat and of the medians.", "The grains' walls are taken to scatter every phonon. The values by axis within one grain include tunnelling.", "An element's sites are numbered in the order in which the structure lists them.", "Wavevectors q are in the reciprocal axes of the conventional cell.", "The vibrations are calculated without spin–orbit coupling, which can shift them with such heavy atoms.", "The remaining notes are on the crystal's structure and ground state.", "The ground state's two gaps alone don't show whether spin–orbit coupling has inverted the bands.", "Without spin–orbit coupling, the gap in r²SCAN+rVV10 of a compound of Pb, Bi or Po can be far wider than the real one, as it is in PbTe and Bi₂Te₃.", "With spin–orbit coupling a gap in r²SCAN+rVV10 is usually too narrow, unless the bands are inverted, so it needn't be nearer the real one than the gap without."], "caution": "Some of these results are doubtful; see the notes after them.", "structure": {"cell": {"a": 6.856, "b": 4.163, "c": 7.632, "beta": 106.73}, "sites": [["Bi", "1a", 0, 0, 0], ["Bi", "1b", 0.3189, 0.5, 0.0157], ["Ga", "1a", 0.0438, 0, 0.3646], ["Ga", "1b", 0.5022, 0.5, 0.3856], ["Te", "1a", 0.4261, 0, 0.5795], ["Te", "1b", 0.9066, 0.5, 0.5156]], "relaxed_in": "r²SCAN+rVV10", "starting_structure": "a calculated one from the Alexandria database"}, "values": {"conductivity_W_per_m_K": 2.7, "conductivity_by_axis_W_per_m_K": {"a": 2.0, "b": 5.2, "c": 0.9}, "principal_conductivities_W_per_m_K": [0.76, 2.0, 5.2], "isotopically_pure_conductivity_W_per_m_K": 2.7, "conductivity_in_100_nm_grains_W_per_m_K": 1.7, "conductivity_by_axis_within_one_100_nm_grain_W_per_m_K": {"a": 1.3, "b": 3.4, "c": 0.53}, "frequency_below_which_heat_is_carried_in_100_nm_grains_cm-1": {"50%": 39, "90%": 82}, "percent_of_heat_by_the_lowest_three_branches_in_100_nm_grains": 52, "lattice_thermal_diffusivity_mm2_per_s": 2.3, "isochoric_heat_capacity_MJ_per_m3_K": 1.15, "heat_carriers": {"median_free_path_nm": 30, "median_speed_km_per_s": 1.2, "median_lifetime_ps": 28, "percent_of_heat_capacity_that_carries_half_the_heat": 2.8}, "heat_carriers_along_the_best_direction": {"median_speed_km_per_s": 1.1, "median_lifetime_ps": 26, "percent_of_heat_capacity_that_carries_half_the_heat": 2.3}, "heat_carriers_along_the_worst_direction": {"median_speed_km_per_s": 0.78, "median_lifetime_ps": 53, "percent_of_heat_capacity_that_carries_half_the_heat": 0.26}, "frequency_below_which_heat_is_carried_cm-1": {"50%": 27, "90%": 73}, "percent_of_heat_by_frequency_cm-1": {"0 to 10": 12, "10 to 20": 25, "20 to 30": 17, "30 to 40": 10, "40 to 50": 7, "50 to 60": 6, "60 to 70": 9, "70 to 80": 6, "80 to 90": 3, "over 90": 4}, "percent_of_heat_by_branch": {"1": 15, "2": 21, "3": 29, "4": 4, "5": 11, "6": 7, "7 to 18": 13}, "modes_that_carry_the_most_heat": [{"branch": 3, "at": "q = (0, 1/19, 0)", "equivalent_wavevectors": 2, "frequency_cm-1": 13, "speed_km_per_s": 3.0, "lifetime_ps": 370, "percent_of_heat": 4.6}, {"branch": 3, "at": "q = (1/11, 1/19, 0)", "equivalent_wavevectors": 4, "frequency_cm-1": 17, "speed_km_per_s": 2.3, "lifetime_ps": 140, "percent_of_heat": 1.9}, {"branch": 2, "at": "q = (1/11, 0, 0)", "equivalent_wavevectors": 2, "frequency_cm-1": 7, "speed_km_per_s": 1.6, "lifetime_ps": 440, "percent_of_heat": 1.8}, {"branch": 3, "at": "q = (0, 1/19, 1/9)", "equivalent_wavevectors": 4, "frequency_cm-1": 15, "speed_km_per_s": 2.5, "lifetime_ps": 80, "percent_of_heat": 1.4}, {"branch": 2, "at": "q = (1/11, 1/19, −1/9)", "equivalent_wavevectors": 4, "frequency_cm-1": 9, "speed_km_per_s": 1.4, "lifetime_ps": 230, "percent_of_heat": 1.3}, {"branch": 3, "at": "q = (1/11, 1/19, −1/9)", "equivalent_wavevectors": 4, "frequency_cm-1": 19, "speed_km_per_s": 2.3, "lifetime_ps": 79, "percent_of_heat": 1.1}, {"branch": 2, "at": "q = (1/11, 1/19, 0)", "equivalent_wavevectors": 4, "frequency_cm-1": 10, "speed_km_per_s": 1.5, "lifetime_ps": 180, "percent_of_heat": 1.1}, {"branch": 3, "at": "q = (1/11, 0, 0)", "equivalent_wavevectors": 2, "frequency_cm-1": 12, "speed_km_per_s": 2.2, "lifetime_ps": 140, "percent_of_heat": 1.1}], "heat_capacity_weighted_anharmonic_linewidth_percent_of_frequency": 0.96, "cubic_forces_at_classical_thermal_displacements_percent_of_harmonic": 18, "four_phonon_percent_of_heat_carrying_phonons_scattering": 11, "tunnelling_percent_of_conductivity": 1}, "ground_state": {"method": "r²SCAN+rVV10", "program": "dft", "energy_above_hull_meV_per_atom": 50, "magnetic_order": "none"}, "notes_on_the_results": {"notes": ["The direction of the lowest principal value lies 3° from the normal to a and b.", "The conductivity would be 17% higher without four-phonon scattering, and 8% lower in the relaxation-time approximation.", "Our own correction for the longest sound waves, which phono3py's mesh samples poorly, gives 9% of the conductivity.", "By the fitted force constants, the lowest optical mode at Γ is 32 cm⁻¹, with 51% of its kinetic energy on Bi (27% on Bi1 and 25% on Bi2), 30% on Te (23% on Te1) and 19% on Ga; and the lowest mode of the waves that double the cell, at q = (1/2, 0, 0), is 6 cm⁻¹, with 79% of its kinetic energy on Bi (47% on Bi1 and 32% on Bi2) and 14% on Te (12% on Te2). Under 40 cm⁻¹ the fit can be off by tens of cm⁻¹, and can hide a weak instability. A mode can be low because its atoms are heavy, so these shares needn't show which atom is held most loosely.", "In its harmonic spectrum, by frozen waves, a mode at Γ or on the zone's boundary is too soft, beside the calculation's noise, to be sure of its frequency or that it's real."]}, "run_times": {"this_property": ["Drawing of randomly displaced supercells: 2 s on 4 vCPUs (AMD EPYC).", "r²SCAN+rVV10 single point, 108 runs: from 7 s (30 atoms, 2×2×2 k-mesh) to 19 s (30 atoms, 18 k-points) on 16 vCPUs, summing to 20 min.", "r²SCAN+rVV10 single point, 140 runs: from 11 s (18 atoms, 2×2×2 k-mesh) to 29 s (24 atoms, 2×2×2 k-mesh) on 4 vCPUs (AMD EPYC), summing to 46 min.", "r²SCAN DFPT permittivity and Born charges with their ground state (6 atoms, 120 k-points, 462-point k-mesh for the density and further k-points of its own for the field's response): 2.9 min on 16 vCPUs (AMD EPYC).", "phono3py and FourPhonon, phonon Boltzmann transport with three-phonon scattering and randomly sampled four-phonon processes, after a fit of force constants to given forces (6 atoms, 1,881 three-phonon q-points): 8.9 min on 16 vCPUs (AMD EPYC).", "Together these used 11 vCPU-hours."]}}